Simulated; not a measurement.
{"formula": "EuO", "space_group": "Fm-3m", "property": "the elastic constants, and the bulk, shear and Young's moduli", "method": {"name": "small strains, starting from the crystal as relaxed in revPBE+D3", "program": "our DFT code", "run_in": "revPBE+D3", "as_run": ["Our DFT code strained the relaxed crystal, in revPBE+D3."], "in_general": "The cell is strained slightly along each independent direction, its atoms are relaxed, and the elastic constants are read from the stresses, in the ground state's own method and magnetic order. The moduli are Hill's means for a dense polycrystal at 0 K. They say how a perfect crystal gives at first, and nothing of when it yields or breaks. Our DFT code, VASP or ABINIT gives the forces and stresses, and our own scripts fit the constants to them. Outside our DFT code they also relax the atoms, and they correct VASP's stress for its cutoff.", "caveats": ["The ground state's runs didn't search the filling of the open d or f shell, so a state of lower energy, perhaps with a gap, may have been missed."]}, "notes": ["Our DFT code strained the relaxed crystal, in revPBE+D3."], "values": {"bulk_modulus_in_GPa": 100, "shear_modulus_in_GPa": 66, "Young's_modulus_in_GPa": 162}, "structure": {"cell": {"a": 5.021}, "sites": [["Eu", "4a", 0, 0, 0], ["O", "4b", 0.5, 0.5, 0.5]], "relaxed_in": "revPBE+D3", "starting_structure": "a measured one from the Crystallography Open Database"}, "notes_on_the_results": {"notes": ["Elastic constants in GPa (atoms relaxed under strains of about 2%): C₁₁ = 217, C₁₂ = 41.2, C₄₄ = 54.5.", "A polycrystal, by Hill's mean: bulk modulus 99.9 GPa, shear modulus 66.1 GPa, Young's modulus 162 GPa, Poisson's ratio 0.23."]}, "run_times": {"this_calculation": ["Our DFT code, revPBE+D3 relaxation in a fixed cell for the elastic constants, 2 runs (2 atoms, 23×23×23 k-mesh, spin-polarised, 1 step): 13 to 20 s each on 16 vCPUs (Intel Xeon).", "Our DFT code, revPBE+D3 relaxation in a fixed cell for the elastic constants (2 atoms, 23×23×23 k-mesh, spin-polarised, 1 step): 9 s on 4 vCPUs (Intel Xeon).", "Together these used 9.4 vCPU-minutes."]}}